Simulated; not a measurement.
{"formula": "Rh2P", "space_group": "Fm-3m", "property": "surface energy and work function", "of": {"face": "(1 0 0)", "terminations": ["P, with 2 Rh at 1.38 Å beneath it as cut", "2 Rh, with P at 1.38 Å beneath it as cut"]}, "method": {"name": "r²SCAN on a slab", "program": "dft", "known_error": "In our r²SCAN tests, work functions were 0.2 eV too low on average and up to 0.7 (37 faces of 16 crystals), and five elements' mean surface energies within 21% of measurement; compounds' are untested."}, "notes": ["The surface stress is rough: in our test on one face of a metal, it went from 0.8 to 1.9 N/m with the mesh and the thickness.", "The cut breaks 26.4 Rh–P (2.38 Å) and 13.2 Rh–Rh (2.75 Å) bonds per nm², for the two new faces together.", "The slab's two sides differ, so its energy and stress are their means, and any pair of numbers is in the order of the terminations.", "The slab is bare and stoichiometric. A learned potential (PET-OMat) chose its cut and starting positions, from which r²SCAN relaxed it, with its middle held. A reconstruction may have been missed, and no other thickness was tried."], "values": {"mean_surface_energy_J_per_m2": 2.14, "work_function_eV": [4.84, 4.66], "mean_tensile_surface_stress_averaged_over_directions_N_per_m": 2.4, "outer_atoms_move_out_from_slab_middle_A": [{"P": -0.16}, {"Rh": -0.12}]}, "structure": {"cell": {"a": 5.507}, "sites": [["Rh", "8c", 0.25, 0.25, 0.25], ["P", "4a", 0, 0, 0]], "relaxed_in": "r²SCAN", "starting_structure": "a measured one from the Crystallography Open Database", "slab": {"atoms": 36, "thickness_A": 16.5, "surface_cell": {"a": 5.51, "b": 5.51, "gamma": 90.0}}}, "ground_state": {"method": "r²SCAN", "program": "dft", "energy_above_hull_meV_per_atom": 0, "magnetic_order": "none"}, "notes_on_the_results": {"notes": ["Relaxing doubles the face's cell.", "Another cut of this face gives 2.0 J/m²."]}, "run_times": {"this_property": ["The learned potential PET-OMat, first guess at the structure, which DFT may not use (3 atoms): 7 s on 4 vCPUs (Intel Xeon).", "The learned potential PET-OMat, screening and relaxations of candidate slabs, 3 runs (at most 112 atoms): from 28 s (1 face) to 54 s (7 faces) on 16 vCPUs (AMD EPYC), summing to 1.9 min.", "r²SCAN relaxation in a fixed cell, 4 runs (cell with vacuum): from 11 s (15 atoms, 100 k-points, 5 steps) to 34 s (24 atoms, 70 k-points, 5 steps) on 16 vCPUs (AMD EPYC), summing to 95 s.", "r²SCAN single point, 4 runs: from 23 s (3 atoms, 4,116 k-points) to 49 s (6 atoms, 2,400 k-points) on 4 vCPUs (AMD EPYC), summing to 2.4 min.", "r²SCAN single point, 3 runs (cell with vacuum): from 22 s (24 atoms, 140 k-points) to 33 s (36 atoms, 100 k-points) on 16 vCPUs (AMD EPYC), summing to 83 s.", "Together these used 87 vCPU-minutes.", "These runs were for 4 cuts of its faces together."]}}